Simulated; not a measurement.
{"formula": "MoZnSn4", "space_group": "I4/mcm", "property": "relaxed structure and formation energy", "method": {"name": "r²SCAN", "program": "dft", "known_error": "On alloys and other crystals with few anions or none in our tests, it missed measured formation enthalpies by 0.05 eV per atom and volumes by 1.5% on average. Its competing phases and elements may have used any of our builds. Put on one zero, their energies agreed within 0.13 meV per atom in nine of ten, but about one magnetic run in fifty ended in another state."}, "notes": ["A learned potential took the relaxation's first steps, and DFT finished it. No distortion of lower symmetry was looked for, except any that an order of spins or orbitals brings, so the crystal may be unstable against one.", "The values with spin–orbit coupling rest on a further run, with no atom moved and the spins started along c. All the others leave it out.", "The hull is built from a list of measured and predicted phases of these elements, in the same method. Most of those were relaxed by a learned potential and then loosely by DFT, which in a few left the potential's cell as it was.", "In our tests the cohesive energies of 22 transition metals missed by 0.4 eV per atom on average, and a compound carries its elements' errors in proportion.", "The states at the Fermi level are averaged over about 0.1 eV.", "The formation energy is relative to bcc Mo, hcp Zn and grey Sn.", "Our list of phases has no other structure of this formula, so none was compared.", "r²SCAN puts grey tin, the reference for Sn, about 0.1 eV per atom too far below white tin, the metal (against the real difference in Mehl et al., arXiv:2010.07168). So a metal's formation energy can be about 0.1 eV too high for each Sn atom, as our fit to measured intermetallics also finds, with a wide scatter. That changes its energy above the hull only where elemental Sn is a competing phase."], "caution": "Some of these results are doubtful; see the notes after them.", "structure": {"cell": {"a": 7.035, "c": 10.738}, "sites": [["Mo", "4a", 0, 0, 0.25], ["Zn", "4c", 0, 0, 0], ["Sn", "16l", 0.1552, 0.6552, 0.1423]], "relaxed_in": "r²SCAN", "before_relaxation": {"source": "a calculated one from the Alexandria database", "space_group": "I4/mcm", "cell": {"a": 7.062, "c": 10.871}, "sites": [["Mo", "4a", 0, 0, 0.25], ["Zn", "4c", 0, 0, 0], ["Sn", "16l", 0.1556, 0.6556, 0.1419]]}}, "values": {"formation_energy_eV_per_atom": 0.084, "energy_above_hull_meV_per_atom": 101, "cohesive_energy_eV_per_atom": 3.27, "band_gap_eV": 0.0, "states_at_fermi_level_per_eV_per_atom": 0.61, "unenhanced_sommerfeld_coefficient_mJ_per_K2_per_mol_of_atoms": 1.45, "density_g_per_cm3": 7.95, "volume_Å3_per_atom": 22.14, "magnetic_order": "ferromagnetic", "kind_of_order_is_decided_in_this_method": false, "net_moment_μB_per_formula_unit": 0.38, "formation_energy_with_spin_orbit_eV_per_atom": 0.086, "band_gap_with_spin_orbit_eV": 0.0, "dimensions_of_bonding": 3, "is_polar": false, "nearest_neighbours_Å": {"Mo–Zn": 2.68, "Mo–Sn": 2.9}, "neighbours": {"Mo": "2 Zn at 2.68 Å and 8 Sn at 2.90 Å", "Zn": "2 Mo at 2.68 Å (180° apart) and 8 Sn at 3.07 Å", "Sn": "2 Mo at 2.90 Å, 5 Sn at 2.99 to 3.18 Å and 2 Zn at 3.07 Å"}, "lowest_mixture_of_other_formulas": [{"formula": "Sn", "share_of_atoms": 0.667}, {"formula": "MoZn3", "space_group": "Pm-3m", "share_of_atoms": 0.222, "formation_energy_eV_per_atom": -0.078, "structure_is_from": "OQMD"}, {"formula": "Mo", "share_of_atoms": 0.111}], "energy_above_that_mixture_meV_per_atom": 101}, "notes_on_the_results": {"notes": ["The magnetic order is undecided, since the lowest states are too close to rank with confidence. DFT often gives a metal weak moments that the real one lacks, so this one's may not be real.", "Its states at the Fermi level have no value with spin–orbit coupling, since the ground state and the further runs with it and without it don't all have the same net moment, which may or may not be the coupling's doing."]}, "run_times": {"relaxation_and_ground_state": ["The learned potential PET-MAD, first guess at the structure, which DFT may not use (12 atoms): 12 s on 4 vCPUs (AMD EPYC).", "r²SCAN single point, 8 runs (12 atoms): from 13 s (5×5×5 k-mesh, light settings) to 53 s (128 k-points, spin-polarised, light settings) on 4 vCPUs (Intel Xeon), summing to 4.2 min.", "r²SCAN single point, 7 runs (spin-polarised): from 8 s (12 atoms, 7×7×7 k-mesh) to 31 s (24 atoms, 64 k-points, light settings) on 16 vCPUs, summing to 2.0 min.", "r²SCAN relaxation, 2 runs (12 atoms, 144 k-points, spin-polarised, 6 steps): 18 to 26 s each on 16 vCPUs (AMD EPYC).", "r²SCAN single point with band energies (12 atoms, 7×7×7 k-mesh, bands at 90 k-points, spin-polarised): 14 s on 16 vCPUs (AMD EPYC).", "r²SCAN single point with density of states (12 atoms, 75 k-points, 600-point k-mesh for the density of states, spin-polarised): 17 s on 16 vCPUs (Intel Xeon).", "r²SCAN+SOC single point with density of states (12 atoms, 75 k-points, 600-point k-mesh for the density of states): 25 s on 16 vCPUs (AMD EPYC).", "Together these used 76 vCPU-minutes."]}}